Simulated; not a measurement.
{"formula": "RbCrTe2", "space_group": "R3m", "property": "effective masses", "method": {"name": "r²SCAN+rVV10 without spin–orbit coupling or phonons, as the bare bands' conductivity masses, averaged over each edge's carriers at 300 K", "program": "The DFT code and BoltzTraP2 26.3.1", "known_error": "We have no test on magnets, whose masses depend strongly on the functional."}, "notes": ["A carrier's mass is the harmonic mean over directions.", "The distance to the next band is the least at one k-point, among the states within 0.1 eV of the edge.", "A density-of-states mass is that of one band with both spins which would hold as many carriers.", "Spin–orbit coupling splits a degenerate valence top, and can make the holes' density-of-states mass lighter.", "The moments are held in their order, which a real crystal may have lost at 300 K. Another order, even of nearly the same energy, can halve or double a heavy mass.", "Values are capped at 50 mₑ. A heavier mass is only rough, and the interpolation's noise can make it far too light.", "Coordinates of k are in the reciprocal axes of the conventional cell.", "The remaining notes are on the crystal's structure and ground state.", "Without a U, the gap in r²SCAN+rVV10 of a compound with moments on an open d shell can be several times too narrow.", "With spin–orbit coupling a gap in r²SCAN+rVV10 is usually too narrow, so it needn't be nearer the real one than the gap without.", "r²SCAN+rVV10 can choose the wrong magnetic order, or give one to a crystal that really has none."], "caution": "Some of these results are doubtful; see the notes after them.", "values": {"electron_mass_mₑ": 0.4, "electron_masses_by_direction_mₑ": {"in the ab plane": 0.34, "along c": 0.67}, "electron_density_of_states_mass_mₑ": 0.84, "effective_density_of_conduction_states_at_300_K_per_cm3": 1.9e+19, "conduction_bottom_at": "near k = (0, 0.24, 1.03)", "distance_to_the_next_conduction_band_of_its_spin_eV": 0.64, "distance_to_the_conduction_bottom_of_the_other_spin_eV": 0.98, "hole_mass_mₑ": 0.89, "hole_masses_by_direction_mₑ": {"in the ab plane": 0.59, "along c": "over 50"}, "hole_density_of_states_mass_mₑ": 1.8, "effective_density_of_valence_states_at_300_K_per_cm3": 6.1e+19, "valence_top_at": "zone-boundary point k = (0, 0, 1.5)", "distance_to_the_next_valence_band_of_its_spin_eV": 0.0, "distance_to_the_valence_top_of_the_other_spin_eV": 0.16}, "structure": {"cell": {"a": 4.138, "c": 24.71}, "sites": [["Rb", "3a", 0, 0, 0], ["Cr", "3a", 0, 0, 0.1677], ["Te", "3a", 0, 0, 0.559], ["Te", "3a", 0, 0, 0.776]], "relaxed_in": "r²SCAN+rVV10", "starting_structure": "a calculated one from the Alexandria database"}, "ground_state": {"method": "r²SCAN+rVV10", "program": "dft", "energy_above_hull_meV_per_atom": 0, "magnetic_order": "ferromagnetic", "kind_of_order_is_decided_in_this_method": false}, "notes_on_the_results": {"notes": ["Spin–orbit coupling, which is left out, takes much of r²SCAN+rVV10's gap, so the real masses may be far from these, and even several times lighter.", "Holes, whose edge lies at the zone-boundary point k = (0, 0, 1.5): 0.59 mₑ in the ab plane and 100 along c, with a harmonic mean of 0.89. Their density-of-states mass, that of one band with both spins which would hold as many carriers as all their valleys do, is 1.80 mₑ. Two bands of one spin meet at the edge, to within 5 meV. The other spin's edge lies about 0.16 eV lower.", "The real crystal may be a metal, without these band edges.", "The remaining notes are on the crystal's structure and ground state.", "The magnetic order is undecided, since the lowest states are too close to rank with confidence.", "The gap depends on the order: in r²SCAN+rVV10 and on the same k-points, another state, with opposed spins and no net moment, has a gap that is 0.15 eV wider."]}, "run_times": {"this_property": ["r²SCAN+rVV10 single point with band energies, 2 runs (4 atoms, 392 k-points, spin-polarised): 23 s (bands at 50 k-points) and 26 s (bands at 1 k-point) on 4 vCPUs (Intel Xeon).", "r²SCAN+rVV10 single point with band energies, 5 runs (4 atoms, 392 k-points, spin-polarised): from 9 s (bands at 320 k-points) to 21 s (bands at 276 k-points) on 16 vCPUs, summing to 72 s.", "BoltzTraP2, band interpolation and Boltzmann transport (4 atoms, 7 bands, 800 irreducible k-points): 41 s on 4 vCPUs (AMD EPYC).", "Together these used 25 vCPU-minutes."]}}